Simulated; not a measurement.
{"formula": "LiYSe2", "space_group": "R-3m", "property": "lattice thermal conductivity", "of": {"temperature_K": 300}, "method": {"name": "the phonons' Boltzmann equation with three-phonon, four-phonon and isotope scattering, and wave-like tunnelling between branches, on forces from r²SCAN", "program": "The DFT code, phono3py 4.13 and FourPhonon 1.3, with our own scripts for the force constants", "known_error": "In our tests near 300 K, some in PBEsol, crystals that were too anharmonic for this method or had imaginary modes came out at 0.3 to 4 times the measured value."}, "notes": ["The crystal is taken as perfectly ordered, and any mixing of its elements on one kind of site, as in a solid solution, would usually lower the conductivity, and greatly if their masses differ widely.", "Wavevectors q are in the reciprocal axes of the conventional cell.", "The remaining notes are on the crystal's structure and ground state.", "The gap in r²SCAN is typically 20 to 30% too narrow, by our tests."], "caution": "Some of these results are doubtful; see the notes after them.", "structure": {"cell": {"a": 4.063, "c": 19.479}, "sites": [["Li", "3a", 0, 0, 0], ["Y", "3b", 0, 0, 0.5], ["Se", "6c", 0, 0, 0.2506]], "relaxed_in": "r²SCAN", "starting_structure": "a calculated one from the Materials Project"}, "values": {"conductivity_W_per_m_K": null}, "ground_state": {"method": "r²SCAN", "program": "dft", "energy_above_hull_meV_per_atom": 0, "magnetic_order": "none"}, "notes_on_the_results": {"notes": ["The conductivity isn't settled, since at 300 K the calculated widths of its phonons are on average 13.1% of their frequencies, and we trust this perturbation theory only up to 8%. Without four-phonon scattering, whose calculated rates are unsure once they are so high, the mean width would be 2.8%. The fitted force constants give no imaginary phonon.", "The solution itself came to 1.82 W/(m K), as a mean over directions. That and the figures below may be far off, and count as no values. In our tests, crystals that were too anharmonic mostly came out at 0.4 to 0.9 times their measured conductivities, but CuI at 4 times. The force constants were fitted to the forces in 108 randomly displaced supercells, with Born charges found by perturbation theory with r²SCAN.", "By direction, the solution came to 2.25 W/(m K) in the plane of a and b, and 0.97 along c.", "The heat capacity is 1.71 MJ/(m³ K). In displacements as large as classical thermal motion's, the cubic forces are 21% of the harmonic ones. The strongest bonds set that figure, which says little of a loosely held atom. Over all the modes, most of which carry little heat, the phonons' widths are on average 13.1% of their frequencies, and would be 2.8% without four-phonon scattering. Four-phonon collisions make 21% of the scattering of those that carry the heat.", "Half of the heat is carried by phonons below 64 cm⁻¹, and nine tenths below 115, in a spectrum that reaches 312. Half is carried by free paths of over 8.2 nm, in modes that hold 3.0% of the heat capacity. Half is carried by phonons that are faster than 2.3 km/s, and half by those that live longer than 3.6 ps. These medians follow whichever modes still carry the heat, so more scattering can raise them. Those figures are of the mean over directions. In the worst one, half of the heat is carried by modes that hold 0.46% of the heat capacity, and the carriers' velocities have a median component that way of 1.7 km/s, and their lifetimes a median of 5.8 ps. In the best, those are 1.9%, 1.9 km/s and 3.4 ps.", "By frequency, in steps of 25 cm⁻¹ from zero, the shares of the heat are 13, 23, 26, 21, 8, 2, 1, 1 and 2%, with 4% above 225. By branch, counted from the lowest at each wavevector, the first 6 carry 14, 43, 34, 1, 1 and 0%, and the other 6 together 7%.", "These are the 8 modes with the largest shares of the heat on this mesh of 3,249 wavevectors, each with its number of equivalent wavevectors, its frequency, speed and lifetime, and their joint share: branch 3 at q = (1/19, 0, 0), ×6, 23 cm⁻¹, 4.6 km/s, 21 ps, 3.6%; branch 2 at q = (1/19, 0, 1/3), ×6, 19 cm⁻¹, 2.5 km/s, 44 ps, 2.2%; branch 2 at q = (2/19, 0, 1/3), ×6, 31 cm⁻¹, 2.5 km/s, 39 ps, 1.5%; branch 2 at q = (1/19, 1/19, 2/3), ×12, 36 cm⁻¹, 2.3 km/s, 24 ps, 1.4%; branch 2 at q = (0, 1/19, 1/3), ×6, 20 cm⁻¹, 2.6 km/s, 25 ps, 1.4%; branch 2 at q = (1/19, 0, 0), ×6, 14 cm⁻¹, 2.8 km/s, 19 ps, 1.2%; branch 2 at q = (1/19, 1/19, 0), ×6, 24 cm⁻¹, 2.7 km/s, 23 ps, 1.1%; branch 3 at q = (2/19, 0, 0), ×6, 46 cm⁻¹, 4.4 km/s, 8.8 ps, 1.1%. The modes nearest Γ also stand for the longer waves that the mesh misses, so their shares, and those of the lowest frequencies, depend on the mesh. The four-phonon rates are sampled at random, so the lifetime and share of a mode that is scattered mostly that way can be far off.", "It would be 34% higher without four-phonon scattering, 1% higher with one isotope of each element, and the same by relaxation times, which treat every collision as resisting the flow. Tunnelling between modes gives 9% of it, or 0.17 W/(m K), which is left out of the shares of the heat above. Our own correction for the longest sound waves, which phono3py's mesh samples poorly, gives 5% of the conductivity. In grains of 100 nm, whose walls scatter every phonon, it is 1.58 W/(m K), or 87% as much. Of the heat in those grains, tunnelling aside, half is carried below 69 cm⁻¹ and nine tenths below 128, and the lowest three branches carry 89%. With the bulk crystal's tunnelling, the conductivity within such a grain is 1.96 W/(m K) along a, 1.96 along b and 0.81 along c. Tunnelling isn't calculated again for the mean values without four-phonon scattering, with one isotope of each element and in grains, but is held at 0.17 W/(m K).", "By the fitted force constants, the lowest optical mode at Γ is 128 cm⁻¹, moving the atoms mostly perpendicular to c, with 100% of its kinetic energy on Se; and the lowest mode of the waves that double the cell, at q = (0, 0, 3/2), is 35 cm⁻¹, moving the atoms mostly perpendicular to c, with 60% of its kinetic energy on Se and 40% on Y. Under 40 cm⁻¹ the fit can be off by tens of cm⁻¹, and can hide a weak instability.", "At 300 K its phonons are strongly damped. Heat then also shifts their frequencies, which is left out, and can change the value by a third or more.", "A separate calculation of its harmonic spectrum, by frozen waves, found no imaginary mode at its own wavevectors.", "The remaining notes are on the crystal's structure and ground state.", "Learned potentials relaxed some other structures of this formula and put them higher, and DFT didn't calculate them, so one may still be lower."]}, "run_times": {"this_property": ["Drawing of randomly displaced supercells: 1 s on 4 vCPUs (Intel Xeon).", "r²SCAN single point, 16 runs: from 10 s (32 atoms, 12 k-points) to 19 s (32 atoms, 24 k-points) on 16 vCPUs, summing to 3.6 min.", "r²SCAN single point, 96 runs: from 9 s (16 atoms, 2×2×2 k-mesh) to 37 s (28 atoms, 12 k-points) on 4 vCPUs, summing to 33 min.", "r²SCAN DFPT permittivity and Born charges with their ground state (4 atoms, 108 k-points, further k-points of its own for the field's response): 23 s on 4 vCPUs (AMD EPYC).", "phono3py and FourPhonon, phonon Boltzmann transport with three-phonon scattering and randomly sampled four-phonon processes, after a fit of force constants to given forces (4 atoms, 3,249 three-phonon q-points): 2.0 min on 16 vCPUs (AMD EPYC).", "Together these used 3.7 vCPU-hours."]}}